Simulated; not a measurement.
{"formula": "K3NiH5", "space_group": "P4/mbm", "property": "refractive index and optical absorption", "method": {"name": "r²SCAN by independent particles, moved to HSE06's gap, without excitons, local fields, phonons or spin–orbit coupling", "program": "dft", "known_error": "In our tests on 54 crystals with direct gaps over 1.2 eV, it missed the refractive index measured below the gap by 3% on average, while Abbe numbers were about a quarter too high, and absorption near the edge was often only half the measured."}, "notes": ["The onsets share the error of HSE06's gap. In our tests on eight compounds of Cr, Fe, Co or Ni without moments, HSE06's gap was always wider than the measured one, by 0.5 to 2.3 eV, about as much as it lay above plain r²SCAN's.", "The remaining notes are on the crystal's structure and ground state.", "The gap in r²SCAN is typically 20 to 30% too narrow, by our tests."], "structure": {"cell": {"a": 7.233, "c": 5.64}, "sites": [["K", "2a", 0, 0, 0], ["K", "4h", 0.1823, 0.6823, 0.5], ["Ni", "2d", 0, 0.5, 0], ["H", "2b", 0, 0, 0.5], ["H", "8k", 0.3937, 0.8937, 0.1895]], "relaxed_in": "r²SCAN", "starting_structure": "a guess, made by putting other elements into another crystal's structure, and relaxing or resizing it with learned potentials"}, "values": {"refractive_index_at_long_wavelengths": 1.68, "electronic_permittivity": 2.82, "refractive_index_at_589_nm": 1.72, "refractive_index_at_589_nm_by_polarisation": {"across c": 1.73, "along c": 1.72}, "birefringence_at_long_wavelengths": 0.004, "birefringence_at_589_nm": 0.007, "abbe_number": 20, "onset_of_direct_absorption_at_1_per_μm_eV": 4.15, "onset_above_band_gap_eV": 0.19, "onset_of_direct_absorption_at_10_per_μm_eV": 4.21, "direct_absorption_at_589_nm_per_μm": 0, "efficiency_of_an_ideal_solar_cell_0.5_μm_thick_by_direct_absorption_percent": 0.0}, "ground_state": {"method": "r²SCAN", "program": "dft", "energy_above_hull_meV_per_atom": 9, "magnetic_order": "none"}, "notes_on_the_results": {"notes": ["Every transition is moved up by 1.62 eV, which makes the least direct gap 4.00 eV, as in HSE06. The band gap in HSE06 is 3.96 eV, and without phonons nothing is absorbed between the two.", "The transition across r²SCAN's least direct gap, at Z, is forbidden or nearly so: its Kane energy 2|p|²/m is under 0.01 eV. The first transition at that point whose mean Kane energy is 1 eV or more lies 2.24 eV higher.", "Some polarisation reaches 1 per μm at 4.15 eV, and at 4.44 eV all of them do, a spread of 0.30 eV. By axis, it is first reached at 4.15 eV across c and 4.44 eV along c.", "Up to 11 eV, the mean ε₂, smoothed by 0.1 eV, has 5 peaks, of which the lowest in energy and the most prominent are 2.6 at 4.6 eV, 5.9 at 7.0 eV, 2.4 at 8.5 eV and 2.8 at 9.9 eV."]}, "run_times": {"this_property": ["HSE06 single point with band energies (18 atoms, 36 k-points, bands at 6 k-points): 16 s on 16 vCPUs (Intel Xeon).", "r²SCAN single point with independent-particle optics (18 atoms, 54 k-points, 121 bands, k·p interpolation between the k-points): 22 s on 4 vCPUs (AMD EPYC).", "r²SCAN single point with independent-particle optics (18 atoms, 54 k-points, 1 k-point for the optics, 38 empty bands): 7 s on 4 vCPUs (AMD EPYC).", "Together these used 6.2 vCPU-minutes."]}}